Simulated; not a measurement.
{"formula": "BaScBS4", "space_group": "P2_1/m", "property": "large polarons", "method": {"name": "r²SCAN, by Fröhlich's model and Feynman's solution of it, from the band masses, the Born charges and the vibrations at Γ", "program": "dft", "known_error": "In our tests on six simple semiconductors and halides, the electrons' coupling lay within 20% of the value that follows from measurements in five (listed by Devreese, arXiv:cond-mat/0004497) and was half of it in CuCl (whose measured phonon we took from memory), and holes, edges of d or f bands and compounds of Pb, Bi or Po weren't tested."}, "notes": ["Masses are in electron masses, at the polar phonons' energy from each band edge, and α is the Fröhlich coupling. The model leaves out short-range forces, which can trap a carrier whatever its α.", "Here k is in the reciprocal vectors of the cell that is given.", "The remaining notes are on the crystal's structure and ground state.", "The gap in r²SCAN is typically 20 to 30% too narrow, by our tests."], "caution": "Some of these results are doubtful; see the notes after them.", "structure": {"cell": {"a": 5.956, "b": 6.379, "c": 8.199, "beta": 108.58}, "sites": [["Ba", "2e", 0.231, 0.25, 0.4304], ["Sc", "2e", 0.2708, 0.25, 0.9481], ["B", "2e", 0.7139, 0.25, 0.8279], ["S", "2e", 0.8978, 0.25, 0.6677], ["S", "2e", 0.9214, 0.25, 0.0593], ["S", "4f", 0.4953, 0.5096, 0.2091]], "relaxed_in": "r²SCAN", "starting_structure": "a calculated one from the Alexandria database"}, "values": {"electron_frohlich_coupling": null, "electron_polaron_binding_meV": null, "electron_polaron_mass_m_e": null, "hole_frohlich_coupling": null, "hole_polaron_binding_meV": null, "hole_polaron_mass_m_e": null, "mean_longitudinal_polar_phonon_meV": null}, "ground_state": {"method": "r²SCAN", "program": "dft", "energy_above_hull_meV_per_atom": 73, "magnetic_order": "none"}, "notes_on_the_results": {"notes": ["A vibration at Γ is imaginary, at 100i cm⁻¹, so the crystal would distort. That vibration's kinetic energy is 77% S and 23% Sc.", "ε∞ is 5.93. What follows is for the undistorted crystal, and leaves out any vibration that stays imaginary with the long wave's own field. By the others, 1/ε∞ − 1/ε₀, as a mean over directions, is 0.0949. The longitudinal polar modes that screen most lie between 17 and 77 meV. One mean stands for them only roughly. Of all this, only ε∞ counts as a value.", "Electrons, at a point near k = (0.4, 0, −0.07): the conductivity mass is 1.1, and α uses ⟨√m⟩² = 1.1. Summed over the polar modes, α is 2.15, and with a mean phonon of 32 meV the length √(ħ/2mω) is 10.2 Å. The polaron is bound by 71.7 meV, and its mass is 1.7. None of these numbers for the electrons counts as a value, since the crystal would distort.", "Holes, at Γ: the conductivity mass is 0.78, and α uses ⟨√m⟩² = 1.2. Summed over the polar modes, α is 2.16, and with a mean phonon of 33 meV the length √(ħ/2mω) is 10.0 Å. The polaron is bound by 73.3 meV, and its mass is 1.6. With the band's anisotropy, the coupling is taken to add to the polaron's mass as α = 3.24 would in a round band. By direction and band, the masses run from about 0.31 to 5.8 or more, so one mass stands for them only roughly. None of these numbers for the holes counts as a value, since the crystal would distort."]}, "run_times": {"this_property": ["r²SCAN DFPT Γ-point phonons, permittivity and Born charges with their ground state (14 atoms, 60 k-points, further k-points of its own for the field's response): 48 s on 16 vCPUs (Intel Xeon).", "r²SCAN single point with band energies, 2 runs (14 atoms, 30 k-points): 11 s (bands at 105 k-points) and 17 s (bands at 197 k-points) on 16 vCPUs (Intel Xeon).", "r²SCAN single point with band energies (14 atoms, 30 k-points, bands at 1 k-point): 9 s on 4 vCPUs (Intel Xeon).", "Together these used 21 vCPU-minutes."]}}